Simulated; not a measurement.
{"formula": "CaV2O5", "space_group": "Cmcm", "property": "effective masses", "method": {"name": "r²SCAN+U without spin–orbit coupling or phonons, as the bare bands' conductivity masses, averaged over each edge's carriers at 300 K", "program": "The DFT code and BoltzTraP2 26.3.1"}, "notes": ["A carrier's mass is the harmonic mean over directions.", "The distance to the next band is the least at one k-point, among the states within 0.1 eV of the edge.", "The moments are held in their order, which a real crystal may have lost at 300 K. Another order, even of nearly the same energy, can halve or double a heavy mass.", "Values are capped at 50 mₑ. A heavier mass is only rough, and the interpolation's noise can make it far too light.", "These masses can depend strongly on the U, and with the same U two codes differed by a quarter in one of our tests. Real carriers in such a crystal may hop as small polarons, which are left out.", "Coordinates of k are in the reciprocal axes of the conventional cell.", "The remaining notes are on the crystal's structure and ground state.", "r²SCAN+U can choose the wrong magnetic order, or give one to a crystal that really has none.", "A U can give moments to a compound with one d electron that really has none, as it does the metal SrVO₃, and VO₂, whose ions really pair."], "caution": "Some of these results are doubtful; see the notes after them.", "structure": {"cell": {"a": 3.744, "b": 11.037, "c": 11.163}, "sites": [["Ca", "4c", 0, 0.1016, 0.25], ["V", "8f", 0, 0.203, 0.5962], ["O", "4c", 0, 0.7126, 0.25], ["O", "8f", 0, 0.0577, 0.6181], ["O", "8f", 0, 0.2389, 0.0749]], "relaxed_in": "r²SCAN+U (U = 1 eV on V)", "starting_structure": "a calculated one from the Alexandria database"}, "values": {"electron_mass_mₑ": 9.0, "electron_masses_by_direction_mₑ": {"along a": 3.1, "along b": "over 50", "along c": "over 50"}, "electron_density_of_states_mass_mₑ": 19, "effective_density_of_conduction_states_at_300_K_per_cm3": 2.1e+21, "conduction_bottom_at": "near k = (0.43, 0.52, 0.44)", "distance_to_the_next_conduction_band_of_its_spin_eV": 0.0, "hole_mass_mₑ": 7.5, "hole_masses_by_direction_mₑ": {"along a": 2.6, "along b": "over 50", "along c": "over 50"}, "hole_density_of_states_mass_mₑ": 16, "effective_density_of_valence_states_at_300_K_per_cm3": 1.5e+21, "valence_top_at": "near k = (0.48, 0.25, 0.5)", "distance_to_the_next_valence_band_of_its_spin_eV": 0.0}, "ground_state": {"method": "r²SCAN+U", "program": "dft", "energy_above_hull_meV_per_atom": 67, "magnetic_order": "antiferromagnetic"}, "notes_on_the_results": {"notes": ["The conduction band comes within 0.02 eV of its bottom at a point near k = (0.48, 0.25, 0.5) too.", "Electrons, whose edge lies at a point near k = (0.43, 0.52, 0.44): 3.11 mₑ along a, 94 along b and 910 along c, with a harmonic mean of 9.00. Their band comes within 0.02 eV of that edge at a point near k = (0.48, 0.25, 0.5), where the gap counts as direct. Their density-of-states mass, with all bands and valleys, is 19.4 mₑ. At the edge's own wavevector, the next band of its spin lies 0.08 eV higher. Among the states within 0.1 eV of the edge, that vertical distance falls to zero.", "Holes, whose edge lies at a point near k = (0.48, 0.25, 0.5): 2.56 mₑ along a, 120 along b and 1100 along c, with a harmonic mean of 7.50. Their density-of-states mass, with all bands and valleys, is 15.5 mₑ. At the edge's own wavevector, the next band of its spin lies 0.03 eV lower. Among the states within 0.1 eV of the edge, that vertical distance falls to zero.", "HSE06 puts the conduction bottom near k = (0.42, 0.58, 0.39), so the electrons' masses may differ from these.", "HSE06 puts the valence top near k = (0.48, 0.01, 0.44), so the holes' masses may differ from these.", "The gap of these bands, 1.93 eV, is well under HSE06's, 3.57, but HSE06 can overstate the gaps of such compounds, so either may be the nearer.", "The remaining notes are on the crystal's structure and ground state.", "The crystal lies 67 meV per atom above another structure of this formula, one from the Materials Project in space group Pmmn."], "on_the_method": {"known_error": "We have no test on magnets or on bands as narrow as its electrons' and holes', whose masses depend strongly on the functional and the U, and whose real carriers often hop as small polarons."}}, "run_times": {"this_property": ["r²SCAN+U single point with band energies, 6 runs (16 atoms, 180 k-points, spin-polarised): from 13 s (bands at 2 k-points) to 52 s (bands at 320 k-points) on 16 vCPUs (AMD EPYC), summing to 3.4 min.", "BoltzTraP2, band interpolation and Boltzmann transport (16 atoms, 10 bands, 583 irreducible k-points): 12 s on 4 vCPUs (AMD EPYC).", "Together these used 55 vCPU-minutes."]}}